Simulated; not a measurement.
{"formula": "TaMnB2", "space_group": "Pnma", "property": "relaxed structure and formation energy", "method": {"name": "r²SCAN", "program": "dft", "known_error": "On magnetic metals in our tests, it missed measured formation enthalpies by 0.08 eV per atom and volumes by 2% on average. Its competing phases and elements may have used any of our builds. Put on one zero, their energies agreed within 0.13 meV per atom in nine of ten, but about one magnetic run in fifty ended in another state."}, "notes": ["A learned potential took the relaxation's first steps, and DFT finished it. No distortion of lower symmetry was looked for, except any that an order of spins or orbitals brings, so the crystal may be unstable against one.", "The values with spin–orbit coupling rest on a further run, with no atom moved and the spins started along c. All the others leave it out.", "The hull is built from a list of measured and predicted phases of these elements, in the same method. Most of those were relaxed by a learned potential and then loosely by DFT, which in a few left the potential's cell as it was.", "In our tests the cohesive energies of 22 transition metals missed by 0.4 eV per atom on average, and a compound carries its elements' errors in proportion.", "The states at the Fermi level are averaged over about 0.1 eV.", "A label such as B1 counts that element's sites, in the structure's order.", "The formation energy is relative to bcc Ta, antiferromagnetic δ-Mn (lower in r²SCAN than its usual form) and α-rhombohedral B.", "Our list of phases has no other structure of this formula, so none was compared.", "r²SCAN can give a metal moments that are too large, or that the real one lacks, and can choose the wrong order."], "values": {"formation_energy_eV_per_atom": -0.575, "energy_above_hull_meV_per_atom": 101, "cohesive_energy_eV_per_atom": 6.47, "band_gap_eV": 0.0, "states_at_fermi_level_per_eV_per_atom": 0.36, "unenhanced_sommerfeld_coefficient_mJ_per_K2_per_mol_of_atoms": 0.84, "density_g_per_cm3": 10.96, "volume_Å3_per_atom": 9.76, "magnetic_order": "antiferromagnetic", "kind_of_order_is_decided_in_this_method": true, "net_moment_μB_per_formula_unit": 0.0, "formation_energy_with_spin_orbit_eV_per_atom": -0.574, "band_gap_with_spin_orbit_eV": 0.0, "states_at_fermi_level_with_spin_orbit_per_eV_per_atom": 0.35, "dimensions_of_bonding": 3, "is_polar": false, "nearest_neighbours_Å": {"B–B": 1.81, "Mn–B": 2.09, "Ta–B": 2.41}, "neighbours": {"Ta": "9 B at 2.41 to 2.56 Å, 5 Mn (2 at 2.76, 2 at 2.77 and 1 at 2.94 Å) and 4 Ta (2 at 3.06 and 2 at 3.14 Å)", "Mn": "5 B at 2.09 to 2.20 Å, 4 Mn (2 at 2.36 and 2 at 3.06 Å) and 5 Ta (2 at 2.76, 2 at 2.77 and 1 at 2.94 Å)", "B1": "2 B at 1.81 Å (115° apart), 2 Mn at 2.09 and 2.11 Å and 5 Ta (2 at 2.41, 1 at 2.51 and 2 at 2.56 Å)", "B2": "2 B at 1.81 Å (115° apart), 3 Mn (2 at 2.12 and 1 at 2.20 Å) and 4 Ta (2 at 2.42, 1 at 2.45 and 1 at 2.50 Å)"}, "lowest_mixture_of_other_formulas": [{"formula": "MnB", "space_group": "Pnma", "share_of_atoms": 0.5, "formation_energy_eV_per_atom": -0.468, "structure_is_from": "the Materials Project"}, {"formula": "TaB", "space_group": "Cmcm", "share_of_atoms": 0.5, "formation_energy_eV_per_atom": -0.884, "structure_is_from": "the Materials Project"}], "energy_above_that_mixture_meV_per_atom": 101}, "structure": {"cell": {"a": 6.149, "b": 3.063, "c": 8.288}, "sites": [["Ta", "4c", 0.1362, 0.25, 0.1311], ["Mn", "4c", 0.4899, 0.25, 0.8919], ["B", "4c", 0.1616, 0.25, 0.8282], ["B", "4c", 0.2447, 0.25, 0.4224]], "relaxed_in": "r²SCAN", "before_relaxation": {"source": "a calculated one from the Alexandria database", "space_group": "Pnma", "cell": {"a": 6.183, "b": 3.016, "c": 8.35}, "sites": [["Ta", "4c", 0.1366, 0.25, 0.128], ["Mn", "4c", 0.4912, 0.25, 0.8896], ["B", "4c", 0.1639, 0.25, 0.8261], ["B", "4c", 0.243, 0.25, 0.4211]]}}, "notes_on_the_results": {"notes": ["The relaxed crystal is itself among the listed phases, one built by analogy with a form of TaNiB₂."]}, "run_times": {"relaxation_and_ground_state": ["The learned potential PET-OMat, first guess at the structure, which DFT may not use (16 atoms): 10 s on 4 vCPUs (AMD EPYC).", "r²SCAN single point, 2 runs (16 atoms): 13 s (60 k-points, spin-polarised) and 15 s (300 k-points, light settings) on 4 vCPUs (AMD EPYC).", "r²SCAN single point, 22 runs (spin-polarised): from 7 s (16 atoms, 300 k-points, light settings) to 44 s (32 atoms, 168 k-points, light settings) on 16 vCPUs (AMD EPYC), summing to 7.1 min.", "r²SCAN relaxation, 4 runs (spin-polarised): from 17 s (16 atoms, 216 k-points, 5 steps) to 48 s (32 atoms, 144 k-points, 6 steps) on 16 vCPUs (AMD EPYC), summing to 1.9 min.", "r²SCAN single point with band energies (16 atoms, 560 k-points, bands at 373 k-points, spin-polarised): 31 s on 16 vCPUs (AMD EPYC).", "r²SCAN single point with density of states (16 atoms, 180 k-points, 1,440-point k-mesh for the density of states, spin-polarised): 18 s on 16 vCPUs (AMD EPYC).", "r²SCAN+SOC single point with density of states (16 atoms, 180 k-points, 1,440-point k-mesh for the density of states): 61 s on 16 vCPUs (AMD EPYC).", "Together these used 2.9 vCPU-hours."]}}